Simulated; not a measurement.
{"formula": "TlIBr5", "space_group": "P-1", "property": "orbital make-up of the electronic states", "method": {"name": "r²SCAN+rVV10, with Löwdin's projections of the states", "program": "our DFT code", "known_error": "In our tests on 61 crystals, our DFT code and VASP agreed within 0.05 eV on a centre and 1 point on a share nine times in ten, but another choice of orbitals often changes a share by 10 to 60% of itself, and typically moves a centre by 0.1 eV, or by 0.3 for an early metal's d and 0.7 for a metal's p."}, "notes": ["Our DFT code projects the states on free atoms' orbitals, made orthogonal by Löwdin's method, and our own script averages over energy, so counts and shares are approximate.", "A shell's centre is the mean energy of the middle 80% of its filled states, over all its element's atoms, and its marks are the means around their 10% and 90% points. Its count includes its share of the bonds, so a formally empty shell has one too.", "Energies are from the valence-band top, and states are counted down to −17 eV. A shell may have gaps between its marks, so its centre is a mean and needn't be a level. Weight in a distant band can pull a mark far out, and the centre too.", "The shares of the highest filled and the lowest empty state are means over any states that are degenerate with them. Those within 0.3 eV can differ, since a flatter band nearby can outweigh that state.", "The rest of the states lies in shells that aren't named, such as most elements' outer s, or in no orbital, as between the atoms.", "These states are calculated without spin–orbit coupling, which would split Br 4p, I 5p and Tl 6p.", "The remaining notes are on the crystal's structure and ground state.", "The gap of a halide in r²SCAN+rVV10 is typically 25 to 35% too narrow, by our tests.", "With spin–orbit coupling a gap in r²SCAN+rVV10 is usually too narrow, so it needn't be nearer the real one than the gap without."], "structure": {"cell": {"a": 6.295, "b": 7.837, "c": 12.285, "alpha": 103.01, "beta": 98.11, "gamma": 108.58}, "sites": [["Tl", "2i", 0.1398, 0.5502, 0.2124], ["I", "1a", 0, 0, 0], ["I", "1h", 0.5, 0.5, 0.5], ["Br", "2i", 0.1923, 0.3567, 0.9956], ["Br", "2i", 0.2363, 0.2483, 0.2972], ["Br", "2i", 0.2453, 0.7141, 0.4787], ["Br", "2i", 0.2724, 0.6225, 0.7901], ["Br", "2i", 0.4795, 0.8332, 0.2219]], "relaxed_in": "r²SCAN+rVV10", "starting_structure": "a calculated one from the Alexandria database"}, "values": {"filled_shells": {"Tl 6s": {"electrons_per_atom": 1.2, "centre_eV": -6.03, "lower_mark_eV": -11.1, "upper_mark_eV": -4.8}, "Tl 6p": {"electrons_per_atom": 1.3, "centre_eV": null, "lower_mark_eV": null, "upper_mark_eV": -1.9}, "I 5p": {"electrons_per_atom": 4.5, "centre_eV": -2.62, "lower_mark_eV": null, "upper_mark_eV": -0.2}, "Br 4p": {"electrons_per_atom": 5.2, "centre_eV": -1.8, "lower_mark_eV": -4.2, "upper_mark_eV": -0.7}}, "shares_within_0.3_eV_of_the_valence_band_top_percent": {"I 5p": 56, "Br 4p": 42, "the rest": 1}, "shares_within_0.3_eV_of_the_conduction_band_bottom_percent": {"Br 4p": 56, "Tl 6s": 29, "I 5p": 10, "the rest": 4}, "shares_of_the_highest_filled_state_percent": {"I 5p": 54, "Br 4p": 45, "the rest": 1}, "shares_of_the_lowest_empty_state_percent": {"Br 4p": 57, "Tl 6s": 37, "the rest": 5}}, "ground_state": {"method": "r²SCAN+rVV10", "program": "our DFT code", "energy_above_hull_meV_per_atom": 71, "magnetic_order": "none"}, "notes_on_the_results": {"notes": ["Part of Tl 6p lies far down, among the s bands, which pull its lower mark down to −14.7 eV, and can pull its centre too, which comes out at −6.35 eV, so neither is given as a value.", "Part of I 5p lies far down, among the s bands, which pull its lower mark down to −6.0 eV, so that isn't given as a value.", "The remaining notes are on the crystal's structure and ground state.", "The crystal's relaxation began in space group P1 with 14 atoms in the primitive cell, and ended within 0.03 Å of the higher symmetry of space group P-1."]}, "run_times": {"this_property": ["Our DFT code, r²SCAN+rVV10 single point with density of states (14 atoms, 60 k-points, 400-point k-mesh for the density of states): 2.6 min on 16 vCPUs (Intel Xeon)."]}}